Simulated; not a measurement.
{"formula": "Nb3V", "space_group": "Cmcm", "property": "orbital make-up of the electronic states", "method": {"name": "r²SCAN, with Löwdin's projections of the states", "program": "our DFT code", "known_error": "In our tests on 61 crystals, our DFT code and VASP agreed within 0.05 eV on a centre and 1 point on a share nine times in ten, but another choice of orbitals often changes a share by 10 to 60% of itself, and typically moves a centre by 0.1 eV, or by 0.3 for an early metal's d and 0.7 for a metal's p."}, "notes": ["Our DFT code projects the states on free atoms' orbitals, made orthogonal by Löwdin's method, and our own script averages over energy, so counts and shares are approximate.", "A shell's centre is the mean energy of the middle 80% of its filled states, over all its element's atoms, and its marks are the means around their 10% and 90% points. Its count includes its share of the bonds, so a formally empty shell has one too.", "Energies are from the Fermi level, and states are counted down to −17 eV. A shell may have gaps between its marks, so its centre is a mean and needn't be a level. Weight in a distant band can pull a mark far out, and the centre too.", "Densities of states are of both spins, and are converged to about 5%, except beside narrow peaks and in dips. Those at the Fermi level are averaged over about 0.1 eV, so beside a steep edge they take in its tail.", "The rest of the states lies in shells that aren't named, such as most elements' outer s, or in no orbital, as between the atoms. Most metals' empty p shells aren't projected on, so their neighbours' counts and shares take in part of that weight.", "The remaining notes are on the crystal's structure and ground state.", "r²SCAN can give a metal moments that are too large, or that the real one lacks, and can choose the wrong order."], "caution": "The crystal's structure or ground state is in some doubt; see the notes after the results.", "structure": {"cell": {"a": 9.203, "b": 9.149, "c": 3.261}, "sites": [["Nb", "4c", 0, 0.1281, 0.25], ["Nb", "8g", 0.2461, 0.3755, 0.25], ["V", "4c", 0, 0.6221, 0.25]], "relaxed_in": "r²SCAN", "starting_structure": "a calculated one from the Alexandria database"}, "values": {"filled_shells": {"Nb 4d": {"electrons_per_atom": 4.3, "centre_eV": -1.77, "lower_mark_eV": -3.4, "upper_mark_eV": -0.4}, "V 3d": {"electrons_per_atom": 3.8, "centre_eV": -1.42, "lower_mark_eV": -2.9, "upper_mark_eV": -0.3}}, "states_at_the_fermi_level_per_eV_per_atom": 1.09, "mean_states_per_eV_per_atom_in_ranges_from_the_fermi_level": {"−1.5 to 0 eV": 1.46, "−0.3 to 0 eV": 1.27, "0 to 0.3 eV": 1.06, "0 to 1.5 eV": 0.75}, "shares_at_the_fermi_level_percent": {"Nb 4d": 61, "V 3d": 25, "the rest": 14}, "states_at_the_fermi_level_per_eV_per_atom_of_its_element": {"Nb 4d": 0.89, "V 3d": 1.07}}, "ground_state": {"method": "r²SCAN", "program": "our DFT code", "energy_above_hull_meV_per_atom": 58, "magnetic_order": "antiferromagnetic"}, "notes_on_the_results": {"notes": ["Within 1.5 eV of the Fermi level the density of states, per eV and atom and averaged over about 0.1 eV, is highest (1.72) at the lower end of that range. Within 1.5 eV of the Fermi level it is lowest (0.42) at +0.95 eV.", "The remaining notes are on the crystal's structure and ground state.", "A non-collinear magnetic order, of which none was calculated, is likely to be lower.", "In its magnetic order, a distortion shifts atoms by up to 0.01 Å, which is averaged out in the structure that is given."]}, "run_times": {"this_property": ["Our DFT code, r²SCAN single point with density of states (16 atoms, 252 k-points, 1,300-point k-mesh for the density of states, spin-polarised): 83 s on 16 vCPUs (AMD EPYC)."]}}